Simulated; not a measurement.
{"formula": "Ce2AcUS8", "space_group": "Pmmm", "property": "magnetic ground state among collinear orders", "method": {"name": "r²SCAN", "program": "dft", "known_error": "On compounds of Ce, Yb and the actinides in our tests, it told rightly whether a magnet has a net moment or is an antiferromagnet in 29 of 41, and gave moments to 30 of 43 that have no magnetic order."}, "notes": ["The moments are spins alone, and a site's is that within a sphere whose radius is about 0.4 of its atom's shortest bond.", "A label such as S3 counts that element's sites, in the structure's order.", "The values with spin–orbit coupling rest on a further run, with no atom moved and the spins started along c. All the others leave it out. A small change in an actinide's spin doesn't show that the coupling matters little.", "r²SCAN leaves the 4f electron of trivalent Ce at the Fermi level, which can make an insulator a metal. A partly filled 4f shell has several states in r²SCAN, and a calculation can end in one that is up to 0.1 eV per atom above the lowest.", "A partly filled 5f shell has several states in r²SCAN, and a calculation can end in one that is up to 0.1 eV per atom above the lowest, with another gap and another ranking of the magnetic orders.", "The moments on uranium are the spins alone, without the orbital moment, which opposes the spin and is usually as large or larger. The real moments on uranium, and their order, may be quite different, or they may vanish.", "r²SCAN puts the filled 5f levels of uranium too high and the empty ones too low, so the real gap may be much wider than r²SCAN's.", "With spin–orbit coupling a gap in r²SCAN is usually too narrow, so it needn't be nearer the real one than the gap without."], "caution": "Some of these results are doubtful; see the notes after them.", "values": {"magnetic_order": "antiferromagnetic", "kind_of_order_is_decided_in_this_method": true, "net_moment_μB_per_formula_unit": 0.0, "site_moments_μB": {"U": [1.18, -1.18], "S3": [0.04, -0.04]}, "with_spin_orbit": {"sizes_of_spin_moments_μB": {"U": 1.04}}, "without_it_on_the_same_k_points": {"sizes_of_spin_moments_μB": {"U": 1.18}}, "list_of_orders": [{"order": "the ground state's order (spins opposed in all of the U–U pairs at 4.83 Å, all at 6.64 Å and none at 9.10 Å)", "energy_meV_per_magnetic_atom": -8.0}, {"order": "spins opposed in all of the U–U pairs at 4.83 Å, all at 6.64 Å and all at 9.10 Å", "energy_meV_per_magnetic_atom": -7.6}, {"order": "spins opposed in all of the U–U pairs at 4.83 Å, none at 6.64 Å and none at 9.10 Å", "energy_meV_per_magnetic_atom": -5.2}, {"order": "spins opposed in all of the U–U pairs at 4.83 Å, none at 6.64 Å and all at 9.10 Å", "energy_meV_per_magnetic_atom": -5.0}, {"order": "parallel spins", "energy_meV_per_magnetic_atom": 0}]}, "structure": {"cell": {"a": 4.834, "b": 6.642, "c": 9.104}, "sites": [["Ce", "2q", 0, 0, 0.255], ["Ac", "1f", 0.5, 0.5, 0], ["U", "1h", 0.5, 0.5, 0.5], ["S", "2m", 0, 0.2344, 0], ["S", "2n", 0, 0.271, 0.5], ["S", "4v", 0.5, 0.2407, 0.2739]], "relaxed_in": "r²SCAN", "starting_structure": "a calculated one from the Alexandria database"}, "ground_state": {"method": "r²SCAN", "program": "dft", "energy_above_hull_meV_per_atom": 76}, "notes_on_the_results": {"notes": ["By their coarse meshes of k-points, the list's energies can be several meV off.", "Spins are opposed in all of the U–U pairs at 4.83 Å and in all at 6.64 Å. The spins form alternating (110) layers, 3.9 Å apart.", "This is the lowest state found from nine collinear starts. The list's distances and energies, per U, are from rougher runs with fewer k-points, on the structure relaxed from parallel spins. With the full k-points, and relaxed only where that promised a gain, this state lies 7.6 meV per U below parallel spins. Relaxing this order promised next to no gain, so its structure is the one to which the parallel start relaxed. The list leaves out further states, from −2.6 up. In the list, the state at 0 is a metal.", "Its Ce comes out tetravalent, with no moment, which is doubtful in a compound without N, O, F or Cl: in our tests Ce was trivalent in all 30 such compounds that had a gap and a measured structure, though most of their formulas ask for that. So the real crystal, if it exists, may have moments on Ce, and then a narrower gap or none, whatever the method's usual error."]}}